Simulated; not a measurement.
{"formula": "CaMg5P4", "space_group": "P-3m1", "property": "electric field gradients and quadrupole couplings", "method": {"name": "r²SCAN", "program": "dft", "known_error": "In our tests on 74 crystals, 83 quadrupole couplings of various elements lay typically 10% from the measured ones, and within 25% four times in five, though small ones can be far off."}, "notes": ["The gradients are for atoms at rest. Vzz is the tensor's principal value of largest size. A coupling is the size of eQVzz/h, for the isotope's tabulated quadrupole moment Q (Stone, IAEA, INDC(NDS)-0833, 2021). A site's number counts its element's sites in the structure's order.", "The remaining notes are on the crystal's structure and ground state.", "The gap in r²SCAN is typically 20 to 30% too narrow, by our tests."], "values": {"sites": {"Ca": {"Vzz_1e21_V_per_m2": -0.22, "asymmetry": 0.0, "isotope": "43Ca", "quadrupole_coupling_size_MHz": 0.221, "highest_NQR_line_MHz": 0.047}, "Mg1": {"Vzz_1e21_V_per_m2": 0.096, "asymmetry": 0.0, "Vzz_axis": "along c", "isotope": "25Mg", "quadrupole_coupling_size_MHz": 0.462, "highest_NQR_line_MHz": 0.139}, "Mg2": {"Vzz_1e21_V_per_m2": 0.4, "asymmetry": 0.0, "Vzz_axis": "along c (towards a neighbouring P)", "isotope": "25Mg", "quadrupole_coupling_size_MHz": 1.94, "highest_NQR_line_MHz": 0.582}, "Mg3": {"Vzz_1e21_V_per_m2": 0.47, "asymmetry": 0.0, "Vzz_axis": "along c (towards a neighbouring P)", "isotope": "25Mg", "quadrupole_coupling_size_MHz": 2.27, "highest_NQR_line_MHz": 0.682}, "P1": {"Vzz_1e21_V_per_m2": 0.025, "asymmetry": 0.0}, "P2": {"Vzz_1e21_V_per_m2": 0.75, "asymmetry": 0.0}}}, "structure": {"cell": {"a": 4.188, "c": 13.488}, "sites": [["Ca", "1a", 0, 0, 0], ["Mg", "1b", 0, 0, 0.5], ["Mg", "2d", "1/3", "2/3", 0.1894], ["Mg", "2d", "1/3", "2/3", 0.6709], ["P", "2d", "1/3", "2/3", 0.3864], ["P", "2d", "1/3", "2/3", 0.8684]], "relaxed_in": "r²SCAN", "starting_structure": "a calculated one, made by putting other elements into a structure from the Materials Project or the Crystallography Open Database and relaxing it with the learned potential PET-OMat"}, "ground_state": {"method": "r²SCAN", "program": "dft", "energy_above_hull_meV_per_atom": 21, "magnetic_order": "none"}, "run_times": {"this_property": ["r²SCAN single point with electric field gradients (10 atoms, 225 k-points): 8 s on 4 vCPUs (AMD EPYC)."]}}